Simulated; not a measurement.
{"formula": "AgInBr5", "space_group": "C2/c", "property": "Bader charges", "method": {"name": "r²SCAN+rVV10, with Bader's analysis of the density", "program": "our DFT code", "known_error": "In our tests on over 100 crystals, our DFT code's and VASP's mean charges of an element differed by 0.01 e in the median, and by about 0.3 e at most, in perchlorates, where our DFT code's match a calculation with all the electrons."}, "notes": ["Sites are numbered by element in the order of the structure's list, and are given only where an element's atoms differ by 0.05 e or more.", "A Bader charge is not an oxidation state: in a salt it's usually smaller, and in an alloy it also counts how the atoms share the space.", "Our own script averages the atoms' charges, and gives any maximum of the density on a bond between two like atoms of a non-metal or metalloid to those atoms.", "Electrons between the atoms, as in an electride, count as an atom's unless the density has a maximum there.", "The remaining notes are on the crystal's structure and ground state.", "Without a U, r²SCAN+rVV10 can turn an insulating oxide or halide with moments into a metal.", "r²SCAN+rVV10 can give a metal moments that are too large, or that the real one lacks, and can choose the wrong order."], "caution": "The crystal's structure or ground state is in some doubt; see the notes after the results.", "structure": {"cell": {"a": 7.169, "b": 12.953, "c": 9.486, "beta": 107.14}, "sites": [["Ag", "4a", 0, 0, 0], ["In", "4e", 0, 0.2651, 0.25], ["Br", "4e", 0, 0.9144, 0.25], ["Br", "8f", 0.2235, 0.1535, 0.145], ["Br", "8f", 0.1344, 0.3848, 0.4658]], "relaxed_in": "r²SCAN+rVV10", "starting_structure": "a calculated one from the Alexandria database"}, "values": {"mean_charges_e": {"Ag": 0.67, "In": 1.47, "Br": -0.43}, "charges_of_unlike_sites_e": {"Br1": -0.34, "Br2": -0.39, "Br3": -0.5}, "mean_basin_volumes_Å3": {"Ag": 17.9, "In": 17.8, "Br": 35.0}}, "ground_state": {"method": "r²SCAN+rVV10", "program": "our DFT code", "energy_above_hull_meV_per_atom": 74, "magnetic_order": "antiferromagnetic"}, "notes_on_the_results": {"notes": ["The remaining notes are on the crystal's structure and ground state.", "The crystal's relaxation moved far from the starting structure.", "The crystal's strongest bonds, judged by their lengths, formed chains before its relaxation, and now form a three-dimensional network."]}, "run_times": {"this_property": ["Our DFT code, r²SCAN+rVV10 single point with Bader charges (28 atoms, 120 k-points, spin-polarised): 2.0 min on 16 vCPUs (Intel Xeon)."]}}